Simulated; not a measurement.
{"property": "energy of a planar fault in a random alloy", "host": "Ge", "host_structure": "diamond-cubic", "alloy": "Ge(1−x)Sn(x) at x = 0.167", "fault": "intrinsic stacking fault on (1 1 1)", "series": ["The intrinsic stacking fault on (1 1 1) in diamond-cubic Ge(1−x)Sn(x)"], "definition": "The energy is the excess over the same cell before it slips, for each unit of area. It's the mean over six planes, each slipped in turn in its three directions, with no atoms changing places, and so with no segregation. The alloy is taken as random, in the host's structure, and needn't be stable so.", "method": "r²SCAN, with plane waves and PAW, in a leaning periodic cell of 144 atoms with no vacuum, and one fault in its 20 Å. The cell is a special quasirandom one of our own making, with as many guests in each plane, annealed so that their pairs, and the changes in those on slipping, are near a random alloy's. Its volume and atoms were relaxed. After each slip the atoms and the cell's height relaxed again. The plane waves faded out smoothly about a cutoff of 360 eV, with Gaussian smearing of 0.02 eV, and energies are taken to zero width. It was relaxed on 2×2×1 k-points, and its energy is on 3×3×1. The DFT code's search for lower electronic states ran on each final structure, and included magnetic ones. HSE06 and PBEsol repeated every slip as single points on r²SCAN's structures, at 300 and 300 eV. The structures were scaled by 1.000 for PBEsol, which brings the pure host to that functional's own volume. HSE06 took the coarser mesh, and its energies add r²SCAN's change from that to the finer one. There is no spin–orbit coupling, and no vibration or temperature. r²SCAN took 3 such cells, from different seeds, and the energy is their mean. The other methods took the first alone, and add r²SCAN's change from that to the mean. The details below are the first's.", "known_errors": "The changes from the pure host missed their check against six measured alloys, of Cu, Ag, Ni and Ge. All fell, as measured, but five fell too far, and the median error was 91% (19 mJ/m²). In Cu that can take the energy below zero, where the measured ones stay positive. The one semiconductor was GeSi, whose measured change is within its own error. Real alloys needn't be random. Denser k-meshes moved three metallic alloys' energies by about 2 mJ/m² or less, which is up to a third of a small one. Six pure metals in this short cell were within 3 mJ/m² of their own records, which is 16% for Ag. Dilute cells from different seeds can be alike, and then understate the error.", "doubts": ["Some of these results are doubtful; see the notes after them."], "fault_energy_mJ_per_m2": {"r2SCAN": 69.8, "HSE06": 61.5, "PBEsol": 64.6}, "agreement": "The methods agree on the sign. They span 8.3, or 13% of their mean size.", "by_cell_r2SCAN_mJ_per_m2": [70.8, 67.9, 70.6], "by_slip_mJ_per_m2": {"r2SCAN": [78.3, 67.3, 66.3, 64.2, 56.0, 70.8, 72.8, 76.4, 68.4, 73.8, 67.1, 75.5, 60.2, 83.4, 89.5, 61.8, 70.8, 72.5], "HSE06": [69.8, 59.2, 58.5, 56.2, 48.5, 62.6, 64.4, 67.8, 60.6, 65.6, 58.6, 67.0, 52.0, 74.4, 80.0, 53.6, 62.8, 64.0], "PBEsol": [72.1, 62.4, 61.6, 59.6, 52.9, 65.2, 67.3, 70.1, 64.2, 68.5, 61.7, 69.8, 56.5, 76.5, 81.6, 57.5, 66.2, 67.1]}, "standard_deviation_of_single_slips_r2SCAN_mJ_per_m2": 8.2, "at_the_fault_r2SCAN": {"on_the_coarser_mesh_mJ_per_m2": 71.4, "expansion_along_the_normal_ang": 0.034, "bonds_across_a_plane": {"Ge–Ge": {"count": 25.0, "mean_ang": 2.479}, "Ge–Sn": {"count": 10.0, "mean_ang": 2.626}, "Sn–Sn": {"count": 1.0, "mean_ang": 2.768}}}, "before_the_slip_r2SCAN": {"a_ang": 5.828, "a_over_the_host's": 1.0267, "bonds_in_the_cell": {"Ge–Ge": {"count": 200.0, "mean_ang": 2.479}, "Ge–Sn": {"count": 80.0, "mean_ang": 2.62}, "Sn–Sn": {"count": 8.0, "mean_ang": 2.76}}, "mean_bader_charges_e": {"Ge": -0.06, "Sn": 0.28}, "cell_ang": [[12.363, -7.138, 0.0], [0.0, 14.276, 0.0], [0.0, 0.0, 20.189]], "atoms_ang": ["Ge 2.107 1.197 0.385", "Ge 4.123 4.597 0.507", "Ge 6.165 1.170 0.266", "Ge 8.075 4.827 0.278", "Ge 10.196 1.045 0.464", "Sn 0.078 11.970 0.451", "Sn 1.950 8.380 0.472", "Ge 4.212 -2.361 0.400", "Ge 6.339 8.405 0.502", "Ge 8.211 -2.373 0.473", "Ge 10.293 -5.933 0.377", "Ge -0.009 4.759 0.436", "Ge 2.148 1.138 2.852", "Ge 4.052 4.755 2.994", "Sn 6.159 1.139 2.887", "Sn 8.141 4.730 2.890", "Ge 10.338 1.142 2.930", "Ge 0.166 11.820 3.052", "Ge 2.046 8.342 3.088", "Ge 4.172 -2.444 2.925", "Ge 6.190 8.345 2.974", "Ge 8.235 -2.400 2.973", "Ge 10.224 -5.897 2.834", "Ge 0.008 4.898 2.921", "Ge 4.061 2.419 3.819", "Ge 6.049 5.997 3.828", "Ge 8.334 2.278 3.740", "Sn 10.410 5.987 3.858", "Ge -0.013 9.467 3.844", "Ge 2.180 -1.190 3.676", "Ge 4.123 9.487 3.766", "Ge 6.182 -1.305 3.814", "Ge 8.237 -4.778 3.760", "Ge 10.285 -1.189 3.774", "Sn 0.015 2.400 3.744", "Ge 2.037 5.987 3.801", "Ge 4.104 2.457 6.294", "Ge 6.167 5.979 6.308", "Sn 8.251 2.384 6.355", "Ge 10.329 5.976 6.477", "Ge -0.140 9.413 6.310", "Sn 2.083 -1.039 6.277", "Ge 4.150 9.358 6.242", "Ge 6.201 -1.112 6.291", "Ge 8.372 -4.853 6.224", "Ge 10.293 -1.247 6.263", "Ge -0.004 2.396 6.385", "Ge 2.026 5.933 6.294", "Ge -0.073 0.099 7.286", "Ge 2.048 3.580 7.072", "Ge 4.237 0.149 7.151", "Ge 6.097 3.663 7.144", "Ge 8.284 -0.114 7.187", "Ge 10.378 3.627 7.247", "Ge -0.065 7.070 7.136", "Sn 2.030 10.607 7.121", "Ge 4.107 7.056 7.127", "Sn 6.235 -3.605 7.123", "Ge 8.246 7.111 7.162", "Ge 10.307 -3.585 7.037", "Ge 0.001 -0.024 9.762", "Sn 2.106 3.607 9.692", "Ge 4.167 0.122 9.608", "Ge 6.245 3.603 9.628", "Ge 8.205 -0.019 9.682", "Ge 10.314 3.577 9.708", "Ge -0.122 7.136 9.633", "Ge 1.942 10.785 9.719", "Ge 4.228 7.099 9.615", "Ge 6.233 -3.640 9.733", "Ge 8.268 7.083 9.656", "Sn 10.219 -3.600 9.660", "Ge 2.086 1.109 10.538", "Ge 4.301 4.789 10.542", "Ge 6.197 1.252 10.391", "Ge 8.275 4.740 10.489", "Ge 10.248 1.219 10.486", "Ge -0.055 11.909 10.584", "Sn 2.059 8.326 10.529", "Sn 4.121 -2.330 10.550", "Ge 6.242 8.276 10.422", "Ge 8.118 -2.340 10.603", "Ge 10.283 -6.068 10.565", "Ge -0.059 4.840 10.484", "Ge 2.073 1.155 13.013", "Ge 4.262 4.692 13.017", "Sn 6.199 1.169 13.029", "Ge 8.325 4.756 13.002", "Ge 10.342 1.320 12.978", "Ge 0.003 11.948 13.080", "Ge 2.030 8.463 13.142", "Ge 4.064 -2.317 13.179", "Sn 6.149 8.282 13.045", "Ge 8.122 -2.437 13.069", "Ge 10.296 -5.980 13.041", "Ge -0.033 4.672 12.907", "Ge 4.034 2.389 13.908", "Ge 6.283 5.795 13.887", "Ge 8.335 2.441 13.879", "Ge 10.319 5.969 13.894", "Ge -0.011 9.597 13.894", "Ge 2.022 -1.150 13.937", "Ge 4.045 9.627 13.933", "Ge 6.147 -1.291 13.990", "Ge 8.300 -4.757 13.897", "Sn 10.266 -1.150 13.862", "Ge 0.014 2.332 13.688", "Sn 2.076 5.926 13.786", "Ge 4.161 2.352 16.408", "Ge 6.339 5.841 16.337", "Ge 8.245 2.386 16.368", "Ge 10.306 5.939 16.392", "Ge -0.015 9.575 16.391", "Ge 2.053 -1.193 16.418", "Ge 4.125 9.690 16.383", "Ge 6.192 -1.180 16.461", "Ge 8.134 -4.793 16.373", "Ge 10.215 -1.029 16.472", "Sn 0.076 2.309 16.328", "Sn 1.937 5.890 16.526", "Ge -0.001 -0.122 17.273", "Ge 2.178 3.450 17.392", "Ge 4.115 -0.025 17.216", "Ge 6.201 3.535 17.199", "Ge 8.188 0.064 17.264", "Ge 10.273 3.572 17.110", "Ge -0.159 7.259 17.309", "Ge 2.063 10.743 17.209", "Sn 4.270 7.206 17.153", "Ge 6.176 -3.531 17.266", "Ge 8.270 7.132 17.202", "Sn 10.213 -3.499 17.325", "Ge 0.016 0.145 19.750", "Ge 2.060 3.541 19.851", "Ge 4.123 -0.006 19.703", "Ge 6.125 3.523 19.689", "Ge 8.184 -0.054 19.757", "Sn 10.199 3.499 19.713", "Ge -0.161 7.092 19.763", "Ge 2.196 10.801 19.677", "Sn 4.260 7.070 19.895", "Ge 6.232 -3.565 19.777", "Ge 8.261 7.184 19.702", "Ge 10.268 -3.546 19.937"]}, "notes_on_the_results": {"doubts": ["In HSE06 the DFT code warned of gap_may_close. That is a numerical caution on a cell with little or no gap, and not a finding."]}, "run_times": ["r²SCAN relaxation of the perfect crystal, in the DFT code (2 atoms): 8 s on 8 vCPUs (AMD EPYC).", "r²SCAN relaxation and single point of the perfect alloy, in the DFT code, 3 runs (144 atoms): 522 to 657 s each on 16 vCPUs (AMD EPYC).", "r²SCAN relaxation and single point of the alloy, slipped on one plane, in the DFT code, 54 runs (144 atoms): 451 to 832 s each on 16 vCPUs (AMD EPYC).", "HSE06 single points on r²SCAN's structures, in the DFT code (144 atoms): 257 s on one H200.", "PBEsol search for the perfect crystal's volume, in the DFT code (2 atoms): 3 s on 8 vCPUs (AMD EPYC).", "PBEsol single points on r²SCAN's structures, in the DFT code, 19 runs (144 atoms): 147 to 179 s each on 16 vCPUs (AMD EPYC)."]}